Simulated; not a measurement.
{"material": "amorphous Sn₇₀Si₃₀ oxide", "family": "amorphous oxide semiconductors", "design": {"base": "Sn", "second": "Si", "second_percent": 30, "third": null, "third_percent": 0, "fourth": null, "fourth_percent": 0}, "nominal_atomic_percent": {"O": 66.67, "Si": 10.0, "Sn": 23.33}, "method": "The learned potential PET-MAD-S 1.6 cooled 6 melts of about 100 atoms (starting temperature 3400 to 4100 K) at 75 to 90 K/ps, with its pressure corrected to DFT's, to 45% of their starting temperature, and then to 300 K in a few ps. r²SCAN+rVV10 then relaxed each glass's atoms and volume at 0 K. Springs kept the hot anions from pairing. So fast a quench leaves more disorder than a real glass has, and the composition may really crystallise or unmix. VASP then calculated the cells in r²SCAN+rVV10 at one k-point, without spin. A cell counts as relaxed if no force is over 0.15 eV/Å. A learned potential proposes how the ions follow a strain or a field, and directions in which it slides are pinned. That can leave one cell's modulus a fifth too high. The moduli are Voigt's averages, an upper bound. Neighbours are counted within 1.32 times the cation's usual distance to its three nearest anions, and their means are over the cations. The mean bond length averages each kind of bond's median. The formation energy is from the elements' crystals and molecules, whose runs had their own cutoff and k-meshes, with no correction. The electrons' responses are plain r²SCAN's. ε∞ is from our DFT code, by perturbation theory on a 3×3×3 mesh, with the cells as VASP had relaxed them. The ions' part of κ is VASP's, with Born charges from a finite field at one k-point. The spectrum is VASP's, of independent electrons on a 3×3×3 mesh, with the empty bands raised by HSE06's shift. Tauc's line is fitted where α is 30,000 to 200,000 per cm, and no gap is given where it ends well below the cells' lowest transitions. The index is at 633 nm, from our DFT code's ε∞, with that spectrum's dispersion.", "check_against_measurements": {"summary": "Against measurements on dense films and bulk glasses of oxides and oxynitrides, this method's mean error, and its root-mean-square error in a change, were: density 1% low and 5% (45 cases); Young's modulus 18% low and 21% (29 cases); index 1% high and 3% (34 cases); dielectric constant κ 3% low and 37% (76 cases); Tauc gap 13% low and 23% (31 cases, and 1 with no value). Over amorphous materials of all sorts, they were 1% high and 2% for 50 bond lengths, and 1% high and 13% for 53 coordination numbers. No formation energy or thermal conductivity was compared. Those cases had ε∞ from VASP's finite field at one k-point, so the index and κ with our DFT code's ε∞ haven't been compared with measurements.", "properties": {"density": {"bar": "met", "least_change_taken_as_resolved": "12%"}, "Young's modulus": {"bar": "missed, with an error in a change of 21% (23% among films), against a bar of 11% and 64% for predicting no change", "least_change_taken_as_resolved": "26%"}, "refractive index": {"bar": "missed, with an error in a change of 4.1% among films, against a bar of 3.5% and 19% for predicting no change", "least_change_taken_as_resolved": "7%"}, "dielectric constant κ": {"bar": "missed, with an error in a change of 37% (45% among films), against a bar of 15% and 90% for predicting no change", "least_change_taken_as_resolved": "57%"}, "mean bond length": {"bar": "missed, with an error in a change of 2.7% among films, against a bar of 2% and 22% for predicting no change", "least_change_taken_as_resolved": "4%"}, "mean coordination number": {"bar": "missed, with an error in a change of 13% (15% among films), against a bar of 10% and 69% for predicting no change", "least_change_taken_as_resolved": "17%"}}}, "density_g_per_cm3": {"mean": 5.284, "standard_error": 0.058, "cells": 6}, "youngs_modulus_gpa": {"mean": 99.197, "standard_error": 7.198, "cells": 5}, "refractive_index": {"mean": 1.945, "standard_error": 0.012, "cells": 4}, "static_dielectric_constant": {"mean": 12.147, "standard_error": 0.594, "cells": 4}, "mean_coordination": {"mean": 5.21, "standard_error": 0.047, "cells": 6}, "mean_bond_length_angstrom": {"mean": 1.959, "standard_error": 0.003, "cells": 6}, "formation_energy_ev_per_atom": {"mean": -2.05, "standard_error": 0.008, "cells": 6}, "reuss_lower_bound_on_youngs_modulus_gpa": 86.577, "neighbours": {"O": {"Si": {"number": 0.608, "median_distance_angstrom": 1.629}, "Sn": {"number": 1.998, "median_distance_angstrom": 2.06}}, "Si": {"O": {"number": 4.05, "median_distance_angstrom": 1.629}}, "Sn": {"O": {"number": 5.707, "median_distance_angstrom": 2.06}}}, "notes_on_the_results": {"remarks": ["Cell 5 gave no elastic constants. They came out unstable, which this method's noise can cause.", "HSE06's highest filled and lowest empty levels at Γ, which may be a defect's, lie 2.83, 2.65, 2.99, 2.54 eV apart in the cells. It puts the six levels on each side of the gap 1.15 eV further apart, on average, than r²SCAN does.", "No Tauc gap is given, since the fitted line ends below the cells' lowest transitions.", "The cells' own indices are 1.929, 1.963, 1.919, 1.967, and those cells' mean density is 5.341 g/cm³."]}, "run_times": ["melt and quench on the learned potential PET-MAD-S 1.6, 6 runs (99 to 102 atoms): 2,658 to 4,437 s each on 16 vCPUs (AMD EPYC, Intel Xeon).", "r²SCAN response to a field in our DFT code, 4 runs (99 to 102 atoms): 25 to 31 s each on one H100."]}